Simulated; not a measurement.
{"formula": "MgCuAl2", "space_group": "Cmcm", "property": "optical response and colour of a metal", "method": {"name": "r²SCAN", "program": "dft", "known_error": "In our tests on 21 metals, its reflectance near 633 nm missed the measured one by 4 percentage points in the median, but by 19 to 28 in copper, TiN and AuAl₂, and in an earlier test by 38 in VN."}, "notes": ["The spectrum is that of independent particles, without local fields or spin–orbit coupling. The free electrons' damping isn't calculated, but taken as 0.1 eV. The transitions between bands are smeared by 0.1 eV, and their lifetimes, which would smooth peaks and dips, are left out.", "A reflectance is a flat surface's at normal incidence, and the colour is that of its mirror reflection in daylight. They and ε are means over polarisations. The film is free-standing and has that mean ε, and the sunlight is AM1.5G. The sphere is far smaller than the wavelength, and a value for a range is a mean over photon energy.", "r²SCAN puts the filled d bands of Cu too high, so any transitions from them begin too low, in a true metal by some tenths of an eV.", "The lowest plasmon is taken as the first energy at which ε₁ rises through zero with an ε₂ under 2, or under 5 if that zero is sharp. The strongest peak of energy loss can lie far higher. Over 8 eV ε₁ often grazes zero, so the plasmon can be many eV wide, and another zero could have counted. Its energy hasn't been tested against measurement."], "values": {"unscreened_plasma_energy_of_free_electrons_eV": 6.53, "least_unscreened_plasma_energy_over_polarisations_eV": 5.55, "polarisation_of_plasmon_and_onset": "along c", "lowest_plasmon_eV": 14.84, "interband_onset_eV": null, "reflectance_percent": {"450 nm": 71, "550 nm": 64, "633 nm": 65, "650 nm": 65}, "permittivity_at_633_nm": {"ε1": -6.6, "ε2": 33}, "interband_ε2": {"0.5 eV": 29, "0.75 eV": 35, "1 eV": 39, "1.25 eV": 26, "1.5 eV": 30, "2 eV": 31, "3 eV": 20, "5 eV": 3.2}, "plasmonic_quality_−ε1/ε2_at_633_nm": 0.2, "colour_CIELAB": {"L*": 84, "a*": 2, "b*": -5, "C*": 6}, "sunlight_absorbed_by_an_opaque_piece_percent": 31, "daylight_through_a_10_nm_film_percent": 13, "width_of_hyperbolic_range_eV": 0.0, "absorption_of_a_small_sphere_in_water_um2_per_um3": {"400 to 700 nm": 8.1, "700 to 1350 nm": 4.1}, "mean_interband_ε2_from_800_to_2500_nm": 32}, "structure": {"cell": {"a": 3.988, "b": 9.222, "c": 7.054}, "sites": [["Mg", "4c", 0, 0.0651, 0.25], ["Cu", "4c", 0, 0.7804, 0.25], ["Al", "8f", 0, 0.3547, 0.0555]], "relaxed_in": "r²SCAN", "starting_structure": "a measured one from the Crystallography Open Database"}, "ground_state": {"method": "r²SCAN", "program": "dft", "energy_above_hull_meV_per_atom": 0, "magnetic_order": "none"}, "notes_on_the_results": {"notes": ["The free electrons' plasma energy is 6.53 eV (6.9 along a, 5.6 along b and 7.0 along c). The plasmon is given for light polarised along c, where the crystal conducts best. With the transitions between bands, the lowest plasmon lies at 14.84 eV, where that polarisation's ε₁ rises through zero and ε₂, with the free electrons' part, is 0.33.", "Up to 8 eV, the mean ε₂ of the transitions between bands has local peaks of 42 at 0.9 eV and 36 at 1.8 eV. For light polarised along c, the ε₂ of the transitions between bands is already over 1 at 0.3 eV, the lowest energy that is looked at, so no onset is given. A clear window, in which it stays under 1 just above the plasmon, is looked for only where the plasmon lies under 5 eV.", "At 633 nm, depending on the polarisation, it reflects 60% along a, 66% along b and 69% along c, a contrast of 10 points by the unrounded values.", "The absorption of a small sphere of it in water has no strong, clear peak between 0.5 and 5 eV, but rises to 92 μm² per μm³ by 5 eV. The sphere's plasmon needs ε₁ near −3.5 and a small ε₂.", "From 1.26 eV to 1.83 eV, ε₁ is negative for one polarisation and positive for another. But to count as hyperbolic it has to be larger in size than ε₂ in both, and no such range is 0.05 eV wide. Within that stretch it comes nearest at 1.38 eV, where ε is −9.6 + 20i along a, 13 + 27i along b and −12 + 39i along c."]}, "run_times": {"this_property": ["r²SCAN single point with independent-particle optics (8 atoms, 480 k-points, 40 empty bands): 7.9 min on 4 vCPUs (AMD EPYC)."]}}